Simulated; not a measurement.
{"film": "amorphous In–Ga–Zn oxide (In:Ga:Zn = 2:1:1)", "defect": "one N in place of an O", "series": "N atoms in place of O in amorphous In–Ga–Zn oxide (In:Ga:Zn = 2:1:1), from site to site", "method": "Plane-wave PAW DFT in our DFT code, at the one k-point (¼, ¼, ¼) and at the film's own fixed lattice. r²SCAN found the structures, with the middle of a smooth cutoff at 330 eV in the searches and then at 540 eV. HSE06, DD-PBE0 and HISS are single points at those structures, at 510 eV. DD-PBE0 has 1/ε∞ = 0.267 of exact exchange, by the film's calculated ε∞, and HISS is a double range-separated hybrid. An even number of electrons was relaxed without spin, and then tested for a lower magnetic state in r²SCAN, but not in the hybrids. \"HSE06, relaxed\" is no single point, but has each structure converged again in HSE06. At each charge DFT relaxed starting structures about the site. Where a first round of those gave a form of the wanted sort, with an even number of electrons, a learned potential proposed more. The lowest form of that sort was taken, which needn't be the lowest in the cell. Where hops were searched, it then settled, step by step, into any lower minimum that it reaches with its charge kept, either over less than 0.2 eV or, if that minimum is no hop away, by a way no higher than its lowest hop. The film wasn't annealed about it. At −1 it's the ion N³⁻ at the chosen O's site, or within 2.5 Å of it. At 0 that N has one hole, and at +1 it's bonded to a neighbouring O, wherever the two then lie. A lone N with two holes, or one that is bonded to several O, wasn't searched. A single hole counts as trapped if two atoms have at least 0.45 of its spin in r²SCAN, by Hirshfeld's moments. r²SCAN tends to spread a hole, and to distort the film too little about it. It may find none where a hybrid would, and the hybrids' single points may bind one too weakly. That, or a missed form, would make the correlation energy U too low. A formation energy has the Fermi level at the same method's conduction edge, counts N from ½N₂ and O from ½O₂ at rest, and has Kumagai and Oba's correction for a charge's images. A level (q/q′) is the Fermi level at which those charges' lowest forms tie. Unless they say otherwise, levels are counted from the same method's conduction edge in the perfect cell, with its atoms at rest, so a positive one is in the band. The valence edge is that cell's highest filled level, and a level under it means that the holes would rather be in the band. Two charges' forms may lie at different places, and what is calculated from both then includes the energy of that move. The edges are from a 2×2×2 mesh through Γ. Electrons that spread over more than a quarter of the atoms are the band's, and give no value. Atoms' charges and spins, lengths and harmonic wavenumbers are r²SCAN's, the last with all but the defect's own atoms held. A free energy adds the ideal gases, those atoms' modes and an O₂'s spin states, less the chosen O's three modes for each O of the film that those atoms include or replace, and no other change in the film's vibrations or edges. To see whether the glass itself had relaxed, each of r²SCAN's forms was undone and relaxed, which can miss a gain. A form one hop away wasn't, and may include one. It's the end of a hop that was recorded, and others may end lower. In, Ga and Zn count as bonded to O, F or N within 2.65, 2.35 and 2.5 Å, and to Cl within 0.35 more. Two anions are bonded within 2.1 Å, or 2.3 with Cl. A metal's count of O leaves out an added O₂. Its bond to O is broken or made if it passes that length by 0.15 Å on both sides. Coordinates are in Å from the middle of the defect's anions, or from the O that has most of a lone hole, as are a form's distances to the chosen site and to other forms. The film's change leaves out any atom that is added or taken out, with its bonds.", "film's_making": "The film is modelled by 8 cubic, periodic and stoichiometric cells of 171 atoms, with no surface and no hydrogen of their own. A learned potential cooled each from a melt, at 10 K/ps from 1,900 to 700 K, at no pressure. r²SCAN relaxed the cells to zero pressure, though a cube keeps a shear stress of about 1 GPa, and aged them: it put a vacancy (neutral, and +2) or a proton at each O, or a hydride beside each metal atom, relaxed, undid that and relaxed again, and kept any form that was over 0.04 eV lower with no O–O or metal–metal bond. A wider search can still find lower ones. A sputtered or ALD film isn't made so, and its structure may differ.", "known_errors": "At 30 sites of ten such defects in three compositions, r²SCAN's search was repeated with up to twice the starts and other random shakes. Of their 55 forms, 51 kept their energy within 0.05 eV. The other four differed by 0.3 to 0.5 eV (20 to 35% of r²SCAN's mean gap), two each way, so a search can miss a lower form. In cells four times as large, relaxed again in r²SCAN at the lower cutoff and with no new search, 55 formation energies moved by 0.13 eV, and 39 levels by 0.12 (root mean squares; both about 9% of that gap). Those of charged added O, of two holes and of two trapped electrons moved by up to 0.5. At the same structures, 16 r²SCAN levels differed in VASP by 0.04 eV, and 47 formation energies by 0.08 (root mean squares; 3 and 6% of that gap). From each method's conduction edge, 27 two-electron levels of added O, and of N, F or Cl in an O's place, lay on average 0.60 eV higher in r²SCAN than in the RPA with G₀W₀'s edge, and 0.42 higher in HSE06 (20 and 14% of G₀W₀'s gap). DD-PBE0's and HISS's differed from the RPA's by 2 and 4% of it (root mean squares).", "lab_check": "No energy or level of this defect in an amorphous film was compared with a measurement, so those and their trends with composition are unchecked. In crystals, the enthalpies of making Zn₃N₂, GaN and InN from their metals' oxides and N₂, with O₂ given off, were compared with measured ones, at 298 K and with r²SCAN's harmonic modes. HSE06's were 8% too low (0.39 eV for each N; a root mean square), which misses our bar of 0.2 eV, DD-PBE0's 8%, r²SCAN's 6% and HISS's 3%. HSE06's changes between metals were off by 22% of the measured changes, within our bar of 50%. In crystalline ZnO, the (0/−1) level's depth under the conduction edge was compared with a measured optical threshold. HSE06's was 45% too shallow (0.95 eV), which misses our bar of 0.3 eV, r²SCAN's 72%, DD-PBE0's 30% and HISS's 27%, though a threshold can overstate a level's depth. There HSE06 puts most of the neutral form's hole on N, as is observed. The level's change between oxides is unchecked. HSE06's gap of amorphous InGaZnO₄ is 21% under measured ones, and DD-PBE0's and HISS's are 8 to 9% over.", "cell": {"atoms": "In36 Ga18 Zn18 O99", "side_Å": 13.01, "film's_density_g/cm³": 6.1}, "site": "cell 2, site 107 (In3Zn), an O that was chosen at random, apart from its cell's others", "that_O_in_the_perfect_film": {"its_metals_(and_how_many_O_each_has)": "Zn at 1.94 Å (4 O), In at 2.12 Å (6 O), In at 2.14 Å (6 O), In at 2.19 Å (6 O)", "Bader_charge_e": -1.28, "electron's_potential_energy_over_the_mean_at_O_eV": -0.26, "atoms_within_3.5_Å_of_it_xyz": "O 0.00 0.00 0.00; Zn 0.73 -0.62 -1.68; In -0.29 -1.82 1.04; In -2.01 0.74 -0.01; In 1.45 0.92 1.37; O -1.97 -0.73 1.86; O 0.81 -0.78 2.59; O 0.60 -2.49 -1.27; O -1.92 0.35 -2.22; O -0.08 2.20 2.00; O 1.79 2.41 -0.06; O 2.72 0.12 -1.48; O -1.81 2.84 -0.33; O 0.71 0.18 -3.40"}, "cell's_gap_eV": {"r²SCAN": 1.25, "HSE06": 2.3, "DD-PBE0": 3.16, "HISS": 3.23, "HSE06, relaxed": 2.42}, "calculated_static_permittivity_in_the_correction": 13.8, "charges": [{"charge": "+1", "starting_structures": "42, of which 1 shared their charge with a band, or had no bond to hold it", "it_is": "N bonded to an O", "bonds": ["O–N at 1.502 Å"], "its_anions": [{"atom": "O", "its_metals_(and_how_many_O_each_has)": "In at 2.07 Å (5 O), In at 2.36 Å (6 O)", "Bader_charge_e": -0.86}, {"atom": "N", "its_metals_(and_how_many_O_each_has)": "Zn at 1.93 Å (3 O), In at 2.10 Å (5 O), In at 2.16 Å (4 O)", "Bader_charge_e": -0.88}], "from_the_chosen_site_Å": 0.82, "film's_change": {"furthest_move": "O by 1.89 Å", "move_over_0.5_Å": "3 O and 2 In", "bonds_broken": "3 In–O, 1 Ga–O and 3 Zn–O", "bonds_made": "3 In–O and 2 Zn–O"}, "atoms_within_3.5_Å_xyz": "O -0.36 0.63 0.20; N 0.36 -0.63 -0.20; In 2.13 -0.15 0.82; In -2.27 0.19 -0.44; Zn 0.42 -1.38 -1.98; In -0.21 -2.37 0.94; O 2.26 1.78 -0.02; In 0.48 2.84 0.22; O 1.01 -1.44 2.43; O -1.65 -0.56 -2.45; O -1.91 -1.55 1.84; O 3.05 -0.51 -1.43", "its_own_atoms'_wavenumbers_cm⁻¹": [820, 647, 544, 500, 312, 219], "highest_filled_Kohn–Sham_level,_where_it's_over_the_valence_edge_and_lies_at_the_defect,_from_the_conduction_edge_eV": {"r²SCAN": -0.81, "HSE06": -1.8, "DD-PBE0": -2.65, "HISS": -2.69}, "formation_energy_eV": {"r²SCAN": 5.66, "HSE06": 5.69, "DD-PBE0": 6.09, "HISS": 6.28}, "of_which_the_images'_correction_in_r²SCAN_eV": 0.1, "to_add_for_a_free_energy_eV": {"against": "1 bar of N₂ and 0.2 bar of O₂"}}, {"charge": "0", "starting_structures": "7, of which 1 shared their charge with a band, or had no bond to hold it", "its_anions": [{"atom": "N", "its_metals_(and_how_many_O_each_has)": "Zn at 1.92 Å (3 O), In at 2.13 Å (4 O), In at 2.15 Å (5 O), In at 2.21 Å (5 O)", "Bader_charge_e": -1.27, "spin": 0.51}], "atoms_with_at_least_0.1_of_the_hole's_spin": [{"atom": "N", "its_metals_(and_how_many_O_each_has)": "Zn at 1.92 Å (3 O), In at 2.13 Å (4 O), In at 2.15 Å (5 O), In at 2.21 Å (5 O)", "Bader_charge_e": -1.27, "spin": 0.51, "is_the_defect's_own_atom": true}, {"atom": "O", "its_metals_(and_how_many_O_each_has)": "Zn at 1.90 Å (3 O), In at 2.14 Å (5 O), In at 2.16 Å (6 O)", "Bader_charge_e": -1.24, "spin": 0.13, "from_the_first_Å": 2.83, "is_the_defect's_own_atom": false}, {"atom": "Zn", "Bader_charge_e": 1.31, "spin": 0.1, "from_the_first_Å": 1.92, "is_the_defect's_own_atom": false}], "from_the_chosen_site_Å": 0.04, "film's_change": {"furthest_move": "O by 0.14 Å"}, "atoms_within_3.5_Å_xyz": "N 0.00 0.00 0.00; Zn 0.78 -0.55 -1.67; In -0.32 -1.77 1.14; In -2.00 0.78 -0.07; In 1.52 0.91 1.33; O 0.62 -2.42 -1.34; O 0.82 -0.75 2.64; O -2.02 -0.77 1.96; O -0.05 2.18 1.95; O -1.95 0.41 -2.28; O 1.85 2.47 -0.06; O 2.77 0.16 -1.50; O -1.81 2.90 -0.36; O 0.74 0.24 -3.38", "formation_energy_eV": {"r²SCAN": 4.95, "HSE06": 5.12, "DD-PBE0": 5.15, "HISS": 5.31, "HSE06, relaxed": 5.09}}, {"charge": "−1", "starting_structures": "23", "it_is": "a nitride ion", "its_anions": [{"atom": "N", "its_metals_(and_how_many_O_each_has)": "Zn at 1.89 Å (3 O), In at 2.09 Å (4 O), In at 2.10 Å (5 O), In at 2.13 Å (4 O)", "Bader_charge_e": -1.52}], "from_the_chosen_site_Å": 0.05, "film's_change": {"furthest_move": "O by 0.36 Å"}, "atoms_within_3.5_Å_xyz": "N 0.00 0.00 0.00; Zn 0.72 -0.60 -1.64; In -0.34 -1.73 1.12; In -1.95 0.79 -0.07; In 1.38 0.95 1.31; O 0.79 -0.78 2.68; O -2.04 -0.79 2.02; O -0.07 2.30 2.02; O -2.01 0.48 -2.29; O 0.73 -2.55 -1.60; O 2.77 0.18 -1.48; O 1.86 2.54 -0.03; O -1.82 2.91 -0.35; O 0.71 0.18 -3.40", "its_own_atoms'_wavenumbers_cm⁻¹": [660, 588, 551], "highest_filled_Kohn–Sham_level,_where_it's_over_the_valence_edge_and_lies_at_the_defect,_from_the_conduction_edge_eV": {"r²SCAN": -0.75, "HSE06": -1.7, "DD-PBE0": -2.54, "HISS": -2.51, "HSE06, relaxed": -1.78}, "formation_energy_eV": {"r²SCAN": 4.22, "HSE06": 3.94, "DD-PBE0": 3.59, "HISS": 3.7, "HSE06, relaxed": 3.87}, "of_which_the_images'_correction_in_r²SCAN_eV": 0.12, "to_add_for_a_free_energy_eV": {"against": "1 bar of N₂ and 0.2 bar of O₂", "100 °C": -0.05}}], "between_the_charges'_forms_in_r²SCAN_Å": {"+1 and 0": 0.8, "+1 and −1": 0.9, "0 and −1": 0.0}, "levels_from_the_conduction_edge_eV": {"(+1/−1)": {"r²SCAN": -0.72, "HSE06": -0.87, "DD-PBE0": -1.25, "HISS": -1.29}, "(+1/0)": {"r²SCAN": -0.71, "HSE06": -0.56, "DD-PBE0": -0.93, "HISS": -0.97}, "(0/−1)": {"r²SCAN": -0.73, "HSE06": -1.18, "DD-PBE0": -1.57, "HISS": -1.62, "HSE06, relaxed": -1.22}}, "those_levels_over_the_valence_edge_eV": {"(+1/−1)": {"r²SCAN": 0.53, "HSE06": 1.43, "DD-PBE0": 1.91, "HISS": 1.94}, "(+1/0)": {"r²SCAN": 0.54, "HSE06": 1.74, "DD-PBE0": 2.22, "HISS": 2.26}, "(0/−1)": {"r²SCAN": 0.52, "HSE06": 1.12, "DD-PBE0": 1.59, "HISS": 1.61, "HSE06, relaxed": 1.21}}, "correlation_energy_U,_the_second_electron's_level_less_the_first's_eV": {"r²SCAN": -0.02, "HSE06": -0.62, "DD-PBE0": -0.63, "HISS": -0.65}, "stablest_of_these_charges_at_the_conduction_edge,_before_any_hop": {"r²SCAN": "−1", "HSE06": "−1", "DD-PBE0": "−1", "HISS": "−1"}, "those_methods_agree_on_it": true, "formation_energy_of_this_site's_bare_vacancy,_before_any_settling_elsewhere,_by_charge_eV": {"+2": {"r²SCAN": 3.76, "HSE06": 3.9, "DD-PBE0": 4.69, "HISS": 5.08, "HSE06, relaxed": 3.99}, "0": {"r²SCAN": 3.88, "HSE06": 3.63, "DD-PBE0": 3.69, "HISS": 4.12, "HSE06, relaxed": 3.62}}, "energy_of_filling_it_from_½N₂,_with_electrons_at_the_conduction_edge_eV": {"from charge 0 to −1": {"r²SCAN": 0.34, "HSE06": 0.31, "DD-PBE0": -0.1, "HISS": -0.43, "HSE06, relaxed": 0.25}, "from charge +2 to −1": {"r²SCAN": 0.46, "HSE06": 0.04, "DD-PBE0": -1.1, "HISS": -1.38, "HSE06, relaxed": -0.11}}, "notes": ["At charge +1, relaxing in HSE06 led to another structure, with a move of 0.5 Å, so that has no value."], "note_on_the_runs": "A run of rough relaxations has up to four, with the time of all and the steps of the longest.", "run_times": ["rough r²SCAN relaxations of a search, in our DFT code, 35 runs (171 atoms): 50 to 2,353 s each on 4 vCPUs (AMD EPYC, Intel Xeon).", "relaxations with a learned potential, and not DFT, 2 runs (171 atoms): 7 to 8 s each on one shared H100.", "r²SCAN relaxation and single point, in our DFT code, 4 runs (171 atoms): 217 to 369 s each on 8 vCPUs (AMD EPYC, Intel Xeon).", "single points in HSE06, DD-PBE0, HISS, with the search for lower states, in our DFT code, 4 runs (171 atoms): 45 to 174 s each on one H100.", "HSE06 relaxation and single point, in our DFT code, 3 runs (171 atoms): 25 to 57 s each on one H100.", "r²SCAN force constants by finite differences, in our DFT code, 3 runs (171 atoms): 286 to 432 s each on 8 vCPUs (AMD EPYC, Intel Xeon).", "the molecule N₂ in each method, with its modes, in our DFT code (2 atoms): 489 s on 8 vCPUs (Intel Xeon).", "the molecule O₂ in each method, in our DFT code (2 atoms): 291 s on 8 vCPUs (AMD EPYC).", "rough r²SCAN relaxations of a search, in our DFT code (171 atoms): 37 s on 8 vCPUs (AMD EPYC).", "HSE06 relaxation and single point, in our DFT code (171 atoms): 21 s on one H200.", "single points in r²SCAN, HSE06, DD-PBE0, HISS, with the search for lower states, in our DFT code (171 atoms): 126 s on one H200.", "single points in HSE06, with the search for lower states, in our DFT code (171 atoms): 46 s on one H200."]}